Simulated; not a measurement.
{"property": "binding energies and charge levels of a defect pair", "host": "bulk 2H-MoS₂", "formula": "MoS2", "space_group": "P6_3/mmc", "defect": "F on a site of S next to a vacancy of Mo", "symbol": "F_S–v_Mo", "method": "The defects' values and the gaps are calculated by DFT, and not measured. The main ones are the hybrid HSE06's, with r²SCAN's beside them where those were obtained. The program is the DFT code, a plane-wave PAW code, at 420 eV, with one mean-value k-point in each supercell. In every functional the cell is held at the measured lattice, and the host's sites and the distances between them are r²SCAN's. At each charge r²SCAN relaxed many starts in the small cell (sites, bonds made or broken, spins and random moves), and the best of those in the main cell. HSE06 then relaxed the best few at the charges that might be stable, with further starts where a carrier might settle on one atom. Charged cells have Kumagai and Oba's correction (Phys. Rev. B 89, 195205), by our own code, with the static permittivity. Band edges are the perfect crystal's in the same functional, a hybrid's from a coarse mesh plus r²SCAN's change to a fine one, and they aren't shifted to the measured gap. As a check of the size, r²SCAN's lowest structures were relaxed again in the large cell. There is no spin–orbit coupling, dispersion term or vibrational energy. Each run's spin is collinear and fixed. Open shells with no net spin were tried only on dangling bonds in a covalent crystal, or where some moments had turned over by themselves. Holes on separate anions were mostly tried only with parallel spins, so their net spin is undecided.", "known_error": "Against 60 measured levels of pairs, most of them in Si and none a deep one in an oxide, this method's HSE06 missed by 0.09 eV on average and by at most 0.42, so close levels or spins may be in the wrong order, and 14 of the 60 came out metastable or at or beyond a band's edge. Against 18 measured binding energies HSE06 missed by 0.21 eV on average and by at most 0.74, nearly always binding too strongly. Other functionals' values weren't checked against measurements. Levels in wide-gap oxides and nitrides are probably less sure, since they move with the share of exact exchange. The large cell moved about 95% of r²SCAN's levels and bindings by 0.09 eV or less, though it tends to move a layered host's further. Searching 61 defects again, with three times the random moves, found a lower state in HSE06 for 5 of them, by 0.2 to 0.5 eV, and at 7 of 183 stable charges.", "definitions": "The two parts are nearest neighbours of their kinds of site, and an interstitial lies beside its partner or on an atom beside it. A binding energy is the separate parts' energy less the pair's, so it's positive where they attract. At a fixed charge the parts share it in the cheapest way that their counted states allow, which may leave a hole (h⁺) or an electron (e⁻) to the crystal. At a given Fermi level each has its own stable charge, and electrons come and go at that level. A neutral defect is the lowest of its neutral state and its charged ones with their carriers given to the crystal, at the band's edge or self-trapped. Each charge has the lowest sites, shape and spin that were found for it, so a level may join states on unlike sites. Levels are thermodynamic. Stable charges, structures and unlabelled values are HSE06's. A level at or just beyond an edge is of a localised state, and may lie inside the real gap, above all where HSE06's is too narrow. Another functional's values are for the same charges, from its own valence band, and may lie outside its own gap. They're left out where no such state was obtained in it, or its lowest isn't counted. A state isn't counted if a carrier has over 30% of its weight spread on the far half of the atoms, so shallow, hydrogen-like levels are missing, and such a donor or acceptor shows as charged across the gap. Nor is one in which the host breaks down at an extreme charge, by joining its anions with more holes than the parts bring or by further atoms leaving their sites, though most that have a milder charge's shape do count, as do most pairs with v_O at +2. Such states weren't searched in full. A state's energy is its cell's less the perfect cell's, with its electrons exchanged at the valence band's top and no reservoir for its atoms. Its nearest atoms are in Å from its middle. An atom's moment is the spin in its share of the cell, which can be a neighbour's dangling bond's. A small v is a vacancy.", "notes_with_values_in_HSE06_unless_they_name_another_method": ["Some of these results are doubtful; see the notes after them."], "band_gap_eV": {"HSE06": 1.44, "r2SCAN": 1.0}, "binding_energies": {"at_fixed_charge": [{"reaction": "F_S(+1) + v_Mo(-1) → F_S–v_Mo(0)", "binding_eV": {"HSE06": 2.15, "r2SCAN": 1.89, "r2SCAN_in_the_large_cell": 1.84}}, {"reaction": "F_S(0) + v_Mo(-1) → F_S–v_Mo(-1)", "binding_eV": {"HSE06": 2.37, "r2SCAN": 2.26, "r2SCAN_in_the_large_cell": 2.24}}, {"reaction": "F_S(0) + v_Mo(-2) → F_S–v_Mo(-2)", "binding_eV": {"HSE06": 2.22, "r2SCAN": 2.1, "r2SCAN_in_the_large_cell": 2.11}}], "by_fermi_level_in_HSE06": [{"fermi_level": "the valence band's top", "reaction": "F_S(+1) + v_Mo(0) + e⁻ → F_S–v_Mo(0)", "binding_eV": {"HSE06": 1.95}}, {"fermi_level": "mid-gap", "reaction": "F_S(0) + v_Mo(-1) → F_S–v_Mo(-1)", "binding_eV": {"HSE06": 2.37}}, {"fermi_level": "the conduction band's bottom", "reaction": "F_S(-1) + v_Mo(-3) → F_S–v_Mo(-2) + 2 e⁻", "binding_eV": {"HSE06": 2.13}}], "between_neutral_defects_in_HSE06": {"binding_eV": {"HSE06": 2.51}, "with_their_carriers_in_the_crystal": []}}, "stable_charges_in_HSE06": [0, -1, -2], "charge_transition_levels": [{"transition": "(0/-1)", "above_valence_band_eV": {"HSE06": 0.34, "r2SCAN": 0.06, "r2SCAN_in_the_large_cell": 0.06}, "below_conduction_band_in_HSE06_eV": 1.1}, {"transition": "(-1/-2)", "above_valence_band_eV": {"HSE06": 0.97, "r2SCAN": 0.65, "r2SCAN_in_the_large_cell": 0.56}, "below_conduction_band_in_HSE06_eV": 0.47}], "levels_at_or_just_beyond_an_edge_in_HSE06": [{"transition": "(-2/-3)", "above_valence_band_eV": {"HSE06": 1.45, "r2SCAN": 1.04, "r2SCAN_in_the_large_cell": 0.96}, "below_conduction_band_in_HSE06_eV": -0.01}], "parts_alone": {"F_S": {"stable_charges_in_HSE06": [1, 0, -1], "charge_transition_levels": [{"transition": "(+1/0)", "above_valence_band_eV": {"HSE06": 0.56, "r2SCAN": 0.44, "r2SCAN_in_the_large_cell": 0.47}, "below_conduction_band_in_HSE06_eV": 0.88}, {"transition": "(0/-1)", "above_valence_band_eV": {"HSE06": 1.36, "r2SCAN": 1.05, "r2SCAN_in_the_large_cell": 1.04}, "below_conduction_band_in_HSE06_eV": 0.07}]}, "v_Mo": {"stable_charges_in_HSE06": [0, -1, -2, -3], "charge_transition_levels": [{"transition": "(0/-1)", "above_valence_band_eV": {"HSE06": 0.2, "r2SCAN": 0.05, "r2SCAN_in_the_large_cell": 0.05}, "below_conduction_band_in_HSE06_eV": 1.24}, {"transition": "(-1/-2)", "above_valence_band_eV": {"HSE06": 0.82, "r2SCAN": 0.49, "r2SCAN_in_the_large_cell": 0.44}, "below_conduction_band_in_HSE06_eV": 0.62}, {"transition": "(-2/-3)", "above_valence_band_eV": {"HSE06": 1.42, "r2SCAN": 1.02, "r2SCAN_in_the_large_cell": 0.94}, "below_conduction_band_in_HSE06_eV": 0.02}]}}, "states": [{"method": "HSE06", "charge": 1, "stable_for_fermi_levels_eV": null, "net_spin_μB": 0, "structure": "One S lies between the sites, with 1 S at 2.02 Å and 2 Mo at 2.40 to 2.41 Å. One F lies 0.43 Å from a 3-fold site of S, with 2 Mo at 2.09 to 2.11 Å. A 6-fold site of Mo is empty, 1.13 Å from the S and 2.49 Å from the F. A 3-fold site of S is empty, 1.44 Å from the S and 3.45 Å from the F. The two empty sites are 2.40 Å apart. Those two atoms are 2.99 Å apart.", "energy_eV": {"HSE06": 5060.529}, "of_which_Kumagai_Oba_correction_eV": -0.139}, {"method": "HSE06", "charge": 0, "stable_for_fermi_levels_eV": [0.0, 0.34], "net_spin_μB": 1, "structure": "One F lies 0.44 Å from a 3-fold site of S, with 2 Mo at 2.09 to 2.12 Å. A 6-fold site of Mo is empty, 2.49 Å from the F. Of the host's other atoms, these have drawn together: S–S from 3.11 to 2.03 Å. Its largest moments, in μB, are 0.59 on Mo, 0.37 on Mo, -0.26 on Mo, 0.15 on S, 0.12 on Mo and -0.10 on Mo.", "energy_eV": {"HSE06": 5060.2}, "of_which_Kumagai_Oba_correction_eV": 0, "nearest_atoms": ["F 0.02 1.08 -0.63", "S 1.14 -1.70 -0.21", "S 1.32 -1.84 1.81", "Mo -1.51 1.73 0.63", "Mo 1.58 1.75 0.65", "S 0.00 0.79 2.09", "S -1.73 -2.06 -0.91", "S -1.71 -2.11 2.17", "S 1.58 3.54 -0.91", "S -1.58 3.52 -0.92", "S 3.13 0.79 -0.91", "S -3.09 0.73 -0.90", "Mo -3.21 -1.15 0.60", "Mo -1.69 -3.86 0.65", "Mo 1.58 -3.91 0.65", "Mo 3.24 -0.99 0.66"], "next_state_found": {"method": "HSE06", "higher_by_eV": {"HSE06": 0.18}, "net_spin_μB": 3, "structure": "One F lies 0.45 Å from a 3-fold site of S, with 2 Mo at 2.10 to 2.11 Å. A 6-fold site of Mo is empty, 2.49 Å from the F. Of the host's other atoms, these have drawn together: S–S from 3.11 to 2.05 Å. Its largest moments, in μB, are 0.69 on Mo, 0.64 on Mo, 0.52 on Mo, 0.27 on Mo, 0.27 on Mo and 0.21 on Mo."}}, {"method": "HSE06", "charge": -1, "stable_for_fermi_levels_eV": [0.34, 0.97], "net_spin_μB": 0, "structure": "One F lies 0.46 Å from a 3-fold site of S, with 2 Mo at 2.08 to 2.13 Å. A 6-fold site of Mo is empty, 2.46 Å from the F. Of the host's other atoms, these have drawn together: S–S from 3.11 to 2.03 Å.", "energy_eV": {"HSE06": 5060.535}, "of_which_Kumagai_Oba_correction_eV": 0.395, "nearest_atoms": ["F 0.03 1.07 -0.61", "S 1.18 -1.70 -0.38", "S 1.19 -1.77 1.65", "Mo -1.49 1.74 0.65", "Mo 1.62 1.75 0.63", "S 0.02 0.86 2.12", "S -1.70 -2.05 -0.88", "S -1.73 -2.09 2.16", "S 1.58 3.55 -0.93", "S -1.58 3.52 -0.92", "S -3.05 0.72 -0.87", "S 3.15 0.82 -0.94", "Mo -3.21 -1.18 0.63", "Mo 1.50 -3.89 0.61", "Mo 3.21 -0.95 0.62", "Mo -1.66 -3.90 0.62"], "next_state_found": {"method": "HSE06", "higher_by_eV": {"HSE06": 0.08}, "net_spin_μB": 2, "structure": "One F lies 0.42 Å from a 3-fold site of S, with 2 Mo at 2.11 to 2.12 Å and 1 S at 2.73 Å. A 6-fold site of Mo is empty, 2.46 Å from the F. Of the host's other atoms, these have drawn together: S–S from 3.11 to 2.03 Å. Its largest moments, in μB, are 0.69 on Mo, 0.38 on Mo, 0.35 on Mo, 0.28 on Mo, -0.23 on Mo and 0.17 on S."}}, {"method": "HSE06", "charge": -2, "stable_for_fermi_levels_eV": [0.97, 1.44], "net_spin_μB": 1, "structure": "One F lies 0.44 Å from a 3-fold site of S, with 2 Mo at 2.11 to 2.12 Å. A 6-fold site of Mo is empty, 2.42 Å from the F. Of the host's other atoms, these have drawn together: S–S from 3.11 to 2.03 Å. Its largest moments, in μB, are 0.56 on Mo, 0.28 on Mo, -0.18 on Mo, 0.12 on Mo and -0.10 on Mo.", "energy_eV": {"HSE06": 5061.504}, "of_which_Kumagai_Oba_correction_eV": 1.066, "nearest_atoms": ["F 0.03 1.05 -0.61", "S 1.17 -1.68 -0.33", "S 1.23 -1.76 1.69", "Mo -1.52 1.77 0.63", "Mo 1.59 1.77 0.64", "S 0.01 0.85 2.13", "S -1.70 -2.01 -0.90", "S -1.71 -2.04 2.14", "S 1.57 3.56 -0.93", "S -1.58 3.55 -0.94", "S 3.13 0.83 -0.93", "S -3.09 0.74 -0.90", "Mo -3.22 -1.12 0.62", "Mo 1.54 -3.87 0.61", "Mo -1.67 -3.85 0.61", "Mo 3.22 -0.95 0.63"], "next_state_found": {"method": "HSE06", "higher_by_eV": {"HSE06": 0.13}, "net_spin_μB": 1, "structure": "One F lies 0.41 Å from a 3-fold site of S, with 2 Mo at 2.10 to 2.11 Å and 1 S at 2.72 Å. A 6-fold site of Mo is empty, 2.50 Å from the F. Its largest moments, in μB, are -0.46 on Mo, 0.37 on Mo, 0.32 on Mo, 0.30 on Mo, 0.16 on Mo and 0.15 on S. With opposed moments it may be a broken-symmetry stand-in, in which case the true spin state and the gaps to other spins may differ."}}, {"method": "HSE06", "charge": -3, "stable_for_fermi_levels_eV": null, "net_spin_μB": 0, "structure": "One F lies 0.41 Å from a 3-fold site of S, with 2 Mo at 2.10 to 2.11 Å. A 6-fold site of Mo is empty, 2.43 Å from the F. Its largest moments, in μB, are 0.48 on Mo, -0.48 on Mo, -0.32 on Mo, 0.29 on Mo, 0.11 on Mo and -0.10 on S. With opposed moments it may be a broken-symmetry stand-in, in which case the true spin state and the gaps to other spins may differ.", "energy_eV": {"HSE06": 5062.952}, "of_which_Kumagai_Oba_correction_eV": 2.036}, {"method": "HSE06", "charge": -4, "stable_for_fermi_levels_eV": null, "net_spin_μB": 1, "structure": "One F lies 0.38 Å from a 3-fold site of S, with 2 Mo at 2.12 Å and 1 S at 2.73 Å. A 6-fold site of Mo is empty, 2.40 Å from the F. Its largest moments, in μB, are 0.32 on Mo, 0.29 on Mo, 0.24 on Mo, 0.24 on Mo, -0.19 on Mo and -0.17 on Mo.", "energy_eV": {"HSE06": 5065.016}, "of_which_Kumagai_Oba_correction_eV": 3.221}], "search": {"charges_tried": [-5, -4, -3, -2, -1, 0, 1, 2, 3], "r2SCAN_relaxations_in_the_small_cell": 399, "r2SCAN_relaxations_in_the_main_cell": 43, "HSE06_relaxations": 27}, "host_crystal": {"lattice": "measured (Physical Review B 65, 0921051, 2002), with the atoms relaxed in r²SCAN", "primitive_cell_Å": ["3.1690 0.0000 0.0000", "-1.5845 2.7444 0.0000", "0.0000 0.0000 12.3240"], "atoms_Å": ["Mo 0.0000 1.8296 3.0810", "Mo 1.5845 0.9148 9.2430", "S 0.0000 1.8296 7.6898", "S 1.5845 0.9148 4.6342", "S 1.5845 0.9148 1.5278", "S 0.0000 1.8296 10.7962"], "static_permittivity_in_r2SCAN_xx_yy_zz": [14.9, 14.9, 6.0], "supercells": {"small": {"atoms": 72, "nearest_image_Å": 11}, "main": {"atoms": 120, "nearest_image_Å": 12.7, "matrix": [[4, 0, 0], [0, -1, -1], [3, 5, 0]], "k_point": [0.23, 0.27, 0.25]}, "large": {"atoms": 240, "nearest_image_Å": 17.6}}}, "notes_on_the_results": {"notes_with_values_in_HSE06_unless_they_name_another_method": ["F_S–v_Mo(-1) has another spin within 0.1 eV, so its spin is undecided.", "F_S–v_Mo(-3) fits a point charge poorly, so its correction may be off by 0.2 eV, by a rough estimate.", "v_Mo(0) has another spin within 0.1 eV, so its spin is undecided.", "v_Mo(-2) has another spin within 0.1 eV, so its spin is undecided.", "v_Mo(-3) fits a point charge poorly, so its correction may be off by 0.2 eV, by a rough estimate."]}, "run_times": ["search of many r²SCAN relaxations, four at a time, in the small cell, 14 runs (71 to 72 atoms): 547 to 3,045 s each on 16 vCPUs (AMD EPYC, Intel Xeon).", "r²SCAN relaxation, in the main cell, 44 runs: 61 to 333 s each on 8 vCPUs (AMD EPYC, Intel Xeon).", "HSE06 band edges, in the primitive cell (6 atoms): 14 s on 32 vCPUs (AMD EPYC).", "r²SCAN band edges, in the primitive cell, 2 runs (6 atoms): 10 s each on 32 vCPUs (AMD EPYC).", "HSE06 relaxation, in the main cell, 28 runs: 6 to 45 s each on one H100.", "r²SCAN relaxation, in the large cell: 50 s on 32 vCPUs (AMD EPYC).", "r²SCAN relaxation, in the large cell, 5 runs: 6 to 11 s each on one H100."]}